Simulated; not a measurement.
{"material": "amorphous Ge₂₂Sb₅Te₄₉Se₂₄", "nominal_atomic_percent": {"Ge": 22.0, "Sb": 5.0, "Se": 24.0, "Te": 49.0}, "how_its_cells_were_made": "A learned potential (a NEP) cooled 6 melts of about 100 atoms (starting temperature 1200 K) at 0.7 K/ps, under 0.3 GPa, and another, PET-MAD, annealed them. VASP, in r²SCAN+rVV10 without spin, then relaxed each glass's atoms and volume at 0 K. The melts were cooled under a load, which was chosen to bring six trial glasses near their measured densities. So fast a quench leaves more disorder than a real glass has, and the composition may really crystallise or unmix.", "cell": "Number 5 of 6. One cell's values scatter about the glass's.", "atoms_in_the_cell": {"Ge": 22, "Sb": 4, "Se": 24, "Te": 49}, "structure": {"method": "A learned potential's quench, last relaxed in r²SCAN+rVV10 by our DFT code.", "cubic_cell_side_angstrom": 14.892, "positions_angstrom": {"Ge": [[3.76, 12.51, 14.62], [8.36, 3.98, 2.57], [0.66, 9.37, 10.49], [13.11, 6.64, 5.93], [6.7, 5.6, 5.35], [12.6, 12.04, 11.74], [2.61, 12.25, 9.59], [11.73, 13.26, 4.45], [13.15, 3.38, 7.46], [9.21, 7.62, 9.36], [13.18, 5.64, 14.13], [12.57, 9.97, 4.63], [11.23, 9.55, 13.05], [6.85, 11.07, 1.72], [4.27, 0.33, 8.83], [3.59, 12.2, 3.29], [9.81, 2.34, 9.18], [1.13, 3.44, 4.6], [5.26, 1.23, 11.87], [1.72, 5.4, 12.98], [13.94, 5.41, 2.66], [4.69, 3.36, 4.82]], "Sb": [[8.53, 14.18, 10.29], [2.77, 0.31, 5.73], [6.14, 0.83, 0.3], [4.86, 6.99, 13.4]], "Se": [[14.34, 8.42, 4.88], [2.32, 12.63, 5.21], [11.23, 14.34, 6.48], [14.38, 5.43, 7.56], [13.72, 12.04, 4.85], [5.91, 13.22, 13.96], [12.11, 5.33, 4.23], [7.61, 1.42, 9.06], [4.79, 5.54, 3.89], [11.61, 7.68, 7.42], [13.58, 7.21, 1.17], [4.36, 2.47, 10.01], [4.43, 1.49, 3.42], [0.99, 5.74, 3.99], [4.03, 1.65, 13.86], [13.48, 2.32, 9.55], [7.2, 9.09, 3.16], [6.72, 3.27, 6.03], [5.21, 0.18, 6.66], [2.9, 13.74, 1.57], [10.93, 0.36, 9.69], [2.01, 14.7, 8.26], [8.74, 5.72, 4.14], [5.91, 12.47, 3.55]], "Te": [[12.32, 0.12, 2.54], [14.67, 6.94, 12.28], [7.54, 5.56, 8.98], [2.8, 3.53, 6.59], [2.9, 6.01, 0.32], [2.2, 9.47, 6.69], [14.74, 14.73, 14.55], [9.66, 11.77, 3.79], [8.44, 1.62, 3.68], [10.57, 3.62, 7.06], [7.37, 7.52, 1.15], [3.06, 10.24, 11.59], [4.36, 11.09, 7.65], [10.8, 6.92, 13.3], [4.5, 10.06, 0.49], [5.63, 9.47, 9.57], [11.27, 6.05, 10.41], [7.7, 1.46, 12.85], [3.62, 5.64, 11.25], [6.1, 3.86, 1.1], [2.81, 9.81, 2.62], [11.29, 10.16, 10.5], [12.72, 0.84, 12.8], [7.53, 7.84, 11.52], [8.71, 14.02, 6.21], [10.17, 7.04, 1.35], [10.95, 13.64, 13.07], [9.74, 0.44, 1.51], [2.07, 7.74, 8.78], [13.3, 12.67, 0.83], [1.89, 2.33, 2.36], [8.19, 12.22, 8.18], [14.04, 1.98, 5.41], [1.13, 2.64, 10.15], [7.41, 10.5, 12.27], [14.22, 13.38, 10.27], [1.78, 12.42, 12.91], [14.16, 3.2, 1.33], [6.99, 5.06, 13.69], [10.35, 4.22, 0.92], [11.46, 10.19, 2.23], [5.17, 13.71, 10.79], [0.26, 11.32, 8.45], [13.72, 10.47, 13.66], [9.26, 10.7, 14.39], [6.36, 7.4, 7.22], [0.8, 2.92, 12.85], [10.42, 9.48, 6.0], [9.67, 3.96, 11.27]]}}, "density": {"method": "The volume that VASP's r²SCAN+rVV10 gave after the learned potential's quench.", "known_error": "It was about 4% under the measured density in 32 chalcogenide glasses and films.", "g_per_cm3": 5.14}, "thermal_conductivity": {"method": "Calculated by the harmonic theory of Allen and Feldman, in r²SCAN+rVV10 without spin, by our plane-wave PAW DFT code. That relaxed the cell's atoms again at its volume, to 0.003 eV/Å, and found its force constants by perturbation theory, at 300 eV and Γ. They were interpolated to 4×4×4 wavevectors, with the long-ranged forces of the Born charges. A mode's diffusivity sums its couplings to the others by the heat flux, and we gave that sum's delta function a Gaussian's standard deviation of 0.32 meV, which is four spacings of the lower half of the modes. The modes have Bose–Einstein statistics, and the structure is frozen at every temperature. Anharmonicity, the long free paths of sound waves, any electrons' heat and a film's interfaces are left out.", "known_error": "It usually reads low, and it failed its check on changes. For about 35 chalcogenide glasses and films at room temperature, it gave a median of about 0.75 of the measured value, and 0.6 to 1.15 for eight in ten. Most bulk selenides read about 0.7, as did Ge₂Sb₂Te₅, the best-measured film, while one laboratory's films and two Te-rich glasses mostly read high. It followed the changes among bulk Ge–Ga–Se glasses, but among like tellurides it did worse than assuming none. Other temperatures are unchecked, and many such glasses soften or crystallise below 600 K.", "at_300_k_w_per_m_k": 0.119, "along_x_y_and_z_at_300_k_w_per_m_k": [0.111, 0.124, 0.123], "by_temperature_w_per_m_k": {"100 K": 0.112, "150 K": 0.116, "200 K": 0.118, "250 K": 0.119, "300 K": 0.119, "400 K": 0.12, "500 K": 0.12, "600 K": 0.12}}, "dielectric_response": {"method": "Perturbation theory in r²SCAN+rVV10 by our DFT code, on one shifted k-point, with the ions' part from the harmonic modes at Γ. One soft mode can dominate that part in a cell.", "known_error": "These weren't checked against measurements, and defect levels in a quenched cell's gap can inflate them. In 99 chalcogenide cells the electronic constant was a median 6% above that of a method in VASP, and the static one 9%. In this cell, the program warned that the k-points may be too few for this response.", "electronic_dielectric_constant": 13.1, "static_dielectric_constant": 23.1, "mean_born_charges_e": {"Ge": 2.26, "Sb": 3.11, "Se": -1.87, "Te": -0.35}}, "run_times": ["r²SCAN+rVV10 relaxation, perturbation theory with a field and Allen–Feldman sums in our DFT code (99 atoms): 3,149 s on 16 vCPUs (AMD EPYC)."]}